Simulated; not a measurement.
{"material": "Fd-3m TiW(111) [bcc (111)] on P6₃/mmc Hf₃Al₃C₅(0001)", "family": "joints between two conductors", "design": {"substrate": "Hf3Al3C5", "film": "TiW", "fit": 1}, "method": "One abrupt interface between two stoichiometric slabs in vacuum, at 0 K, with the film strained to the substrate. Indices are on the axes of each space group's standard setting. Each crystal was relaxed beforehand in r²SCAN+rVV10 in VASP. The learned potential PET-MAD ranked its faces and endings, and with D3 chose the arrangement, and but for magnetic metals and some other magnets set the film's thinning and inner displacements and each slab's far face, which DFT holds as they are. r²SCAN+rVV10 in our DFT code (PAW, 480 eV, dipole correction) relaxed up to 6 Å on each side of the interface, and the same atoms of each slab alone, for up to three pairs of endings. The values are those of the pair with the highest work of separation less the cost of its two cuts, which is the potential's less what the bare slabs gain in DFT.", "check_against_measurements": {"summary": "The works were compared with published values for 30 pairs. The 6 pairs of solid elements, whose values rest on estimated surface energies, were 0.27 J/m² off (root mean square), but the 24 of a metal on a carbide, nitride or boride, mostly measured as liquid drops and then raised by 28% (the median by which the solid metals' calculated surface energies exceed their liquids' measured surface tensions), were 1.3 J/m² too high on average, and their differences hardly beat predicting none (1.15 against 1.26 J/m²). The work functions of 41 faces, nearly all of elements, were 0.31 eV off, and 0.11 eV too low on average. Works between other compounds, and the distance, are unchecked. About a fifth of the library was added after this comparison: most of its magnets, ordered alloys and semimetals, every crystal of over 24 atoms, and those with Pr, Nd or a noble gas.", "properties": {"work of separation": {"bar": "missed, with an error in a change of 1.18 J/m², against a bar of 0.45 and 1.44 for predicting no change", "least_change_taken_as_resolved": "1.45 J/m²"}, "contact potential": {"bar": "missed, with an error in a change of 0.41 eV, against a bar of 0.30 and 0.82 for predicting no change", "least_change_taken_as_resolved": "0.45 eV"}}}, "warnings": ["Under this face, TiW's ordered cell has planes with unlike shares of Ti and W, where a random alloy's are alike. So its bare levels and the values belong to this ordering and ending, and needn't be the alloy's.", "TiW is a small ordered cell, which stands for a crystal whose mixed atoms are usually disordered.", "Nothing tests how far the two crystals would react in time, or whether this interface could be grown. Other faces, endings or oxygen contents can give very different values."], "caution": "Some of these results are doubtful; see the notes after them.", "substrate": {"formula": "Hf3Al3C5", "space_group": "P6_3/mmc", "lattice_lengths_A": [3.312, 3.312, 27.327], "face": "(0001)", "cells_in_the_ending": 1, "outer_planes_before_relaxing": "Al, C at 0.7 Å, Hf at 2.2 Å", "on_the_relaxed_bare_face": "each element's outermost atom lies at a depth of 0.0 Å for Al, 0.6 Å for C and 2.2 Å for Hf", "bare_work_function_eV": 3.24}, "film": {"formula": "TiW", "space_group": "Fd-3m", "lattice_lengths_A": [6.341, 6.341, 6.341], "face": "(111)", "cells_in_the_ending": 1, "outer_planes_before_relaxing": "W, W at 0.9 Å, Ti at 1.8 Å, Ti at 2.7 Å", "on_the_relaxed_bare_face": "each element's outermost atom lies at a depth of 0.0 Å for W and 1.4 Å for Ti", "note": "The lattice lengths are the unstrained crystal's, and the bare levels the strained film's.", "bare_work_function_eV": 4.36}, "fit": "4 cells of TiW(111) on 7 of Hf₃Al₃C₅(0001), with [1-10] along [5-4-10], in 66.5 Å² and 141 atoms; the film is strained by −2.3% and −2.3% in the plane and +2.5% along its normal", "values": {"work_of_separation_J_per_m2": 3.59, "shortest_distance_across_A": 2.27, "contact_potential_eV": 1.11}, "standard_errors": {"work_of_separation_J_per_m2": 0.23, "contact_potential_eV": 0.54, "shortest_distance_across_A": 0.02}, "definitions": {"work_of_separation_J_per_m2": "The energy to part the interface into two relaxed slabs, with the film still strained.", "shortest_distance_across_A": "The shortest distance between an atom of the substrate and one of the film.", "contact_potential_eV": "The film's work function less the substrate's, on the bare faces that join.", "standard_errors": "Rough allowances for tied endings, a field in a slab, charge in r²SCAN's bands or a semimetal's gap on the k-mesh. They aren't statistical, and leave out the method's own error."}, "search": ["the learned potential PET-MAD, with D3's dispersion, relaxed 96 placings of 6 pairs of endings, and has a work of separation of 3.69 J/m² for this one", "Hf₃Al₃C₅ ends, before relaxing and in one cell of its face, in Al, C at 0.7 Å, Hf at 2.2 Å", "TiW ends, before relaxing and in one cell of its face, in W, W at 0.9 Å, Ti at 1.8 Å, Ti at 2.7 Å", "TiW's indices are on its ordered cell's axes, and its (111) is the (111) face of its parent bcc"], "other_endings": ["in the same DFT with TiW ending in Ti, W at 0.9 Å, W at 1.8 Å, Ti at 2.7 Å, which ranks 0.09 J/m² behind: contact potential +0.04 eV and work of separation 3.14 J/m², with a bare work function of 3.29 eV for TiW and Ti–C nearest across (its joined cell's furthest atom, of Ti, moved 0.48 Å)", "in the same DFT with TiW ending in Ti, Ti at 0.9 Å, W at 1.8 Å, W at 2.7 Å, which ranks 0.24 J/m² behind: contact potential +0.25 eV and work of separation 3.33 J/m², with a bare work function of 3.49 eV for TiW and Ti–C nearest across (its joined cell's furthest atom, of Ti, moved 2.22 Å; less sure, for a rearranged joined cell and a rearranged bare slab)", "another pair of endings ties with the first, in this ranking or in the potential's alone, so its values could have come first"], "bonding": "shortest distance across 2.27 Å (W–C, the film's atom first); contacts within 1.17 times their covalent radii and 0.7 Å of both atoms' shortest: W–C 4.5 per nm² at 2.27–2.28 Å, W–Al 28.6 per nm² at 2.50–3.03 Å", "structure": {"cell_A": [[-1.656, 8.606, 0.0], [-6.625, -5.737, 0.0], [0.0, 0.0, 40.96]], "symbols": "Al C Al C Hf C Hf C Hf C Al Al C Al C Hf C Hf C Hf C Al Al C Al C Hf C Hf C Hf C Al Al C Al C Hf C Hf C Hf C Al Al C Al C Hf C Hf C Hf C Al Al C Al C Hf C Hf C Hf C Al Al C Al C Hf C Hf C Hf C Al Ti Ti W W Ti Ti W W Ti Ti W W Ti Ti W W Ti Ti W W Ti Ti W W Ti Ti W W Ti Ti W W Ti Ti W W Ti Ti W W Ti Ti W W Ti Ti W W Ti Ti W W Ti Ti W W Ti Ti W W Ti Ti W W", "substrate_atoms": 77, "positions_from_the_learned_potential_A": [[-4.97, -2.87, 6.71], [-3.31, -1.92, 6.93], [-3.31, -1.91, 8.89], [-4.97, -2.87, 9.8], [-4.97, -0.96, 11.18], [-3.31, -1.91, 12.48], [-4.97, -2.86, 13.83], [-4.97, -0.96, 15.24], [-3.28, -1.92, 16.48], [-5.03, -2.95, 18.19], [-4.97, -0.96, 18.82], [-6.63, -0.0, 6.71], [-4.97, 0.95, 6.93], [-4.97, 0.96, 8.89], [-6.62, 0.0, 9.8], [-6.63, 1.91, 11.18], [-4.97, 0.96, 12.48], [-6.61, -0.01, 13.83], [-6.6, 1.91, 15.18], [-4.98, 0.99, 16.48], [-6.67, 0.1, 18.19], [-6.6, 2.38, 18.71], [-3.32, -0.0, 6.71], [-1.66, 0.95, 6.93], [-1.65, 0.96, 8.89], [-3.31, 0.0, 9.8], [-3.31, 1.91, 11.18], [-1.66, 0.96, 12.48], [-3.32, -0.01, 13.83], [-3.34, 1.88, 15.16], [-1.68, 0.94, 16.41], [-3.21, -0.01, 18.19], [-3.33, 2.04, 18.77], [-4.97, 2.87, 6.71], [-3.31, 3.82, 6.93], [-3.31, 3.83, 8.89], [-4.97, 2.87, 9.8], [-4.97, 4.78, 11.18], [-3.31, 3.82, 12.48], [-4.97, 2.87, 13.81], [-4.98, 4.82, 15.16], [-3.31, 3.82, 16.4], [-4.94, 2.91, 17.74], [-4.85, 4.73, 18.77], [-1.66, 8.6, 6.71], [-6.63, 3.82, 6.93], [-6.62, 3.83, 8.89], [-6.62, -5.74, 9.8], [-6.63, -3.83, 11.18], [-6.62, 3.82, 12.48], [-8.28, 2.87, 13.81], [-6.64, -3.81, 15.18], [-6.62, 3.86, 16.41], [-0.0, 0.0, 17.72], [-0.42, 1.7, 18.7], [-1.66, 2.87, 6.71], [-6.63, -1.92, 6.93], [-6.62, -1.91, 8.89], [-1.66, 2.87, 9.8], [-1.66, 4.78, 11.18], [-6.62, -1.91, 12.48], [-1.65, 2.87, 13.81], [-1.62, 4.77, 15.15], [-6.65, -1.94, 16.48], [-1.71, 2.87, 17.74], [-1.76, 4.7, 18.77], [-3.32, 5.73, 6.71], [-1.66, 6.69, 6.93], [-1.65, 6.69, 8.89], [-3.31, 5.74, 9.8], [-1.66, -0.96, 11.18], [-1.66, 6.69, 12.48], [-3.31, 5.74, 13.81], [-1.67, -0.97, 15.18], [-1.63, 6.68, 16.41], [-3.29, 5.69, 17.74], [-2.92, 7.39, 18.7], [-5.8, -3.35, 34.25], [-1.66, 8.6, 33.36], [-5.79, 3.34, 32.58], [-5.8, -3.35, 31.6], [-1.66, 8.6, 30.65], [-5.8, 3.35, 29.71], [-5.8, -3.35, 28.8], [-6.62, -5.74, 27.86], [-5.8, 3.35, 26.92], [-5.8, -3.35, 25.98], [-8.28, 2.87, 25.01], [-5.81, 3.32, 24.1], [-5.75, -3.39, 23.18], [-8.28, 2.87, 21.93], [-5.81, 3.24, 21.27], [-5.41, -3.25, 20.43], [-6.63, 0.95, 34.25], [-0.83, 4.3, 33.36], [-4.97, -0.96, 32.58], [-6.63, 0.95, 31.6], [-0.83, 4.3, 30.65], [-4.97, -0.96, 29.71], [-6.62, 0.96, 28.8], [-7.45, -1.43, 27.86], [-4.97, -0.96, 26.92], [-6.62, 0.96, 25.98], [-0.84, 4.3, 25.06], [-4.97, -0.96, 24.21], [-6.68, 0.94, 23.18], [-7.42, -1.48, 22.2], [-4.97, -0.96, 21.5], [-6.73, 0.57, 20.43], [-2.49, -0.48, 34.25], [-4.97, 5.73, 33.36], [-2.48, 6.21, 32.58], [-2.49, -0.48, 31.6], [-4.97, 5.74, 30.65], [-2.48, 6.21, 29.71], [-2.48, -0.48, 28.8], [-3.31, -2.87, 27.86], [-2.48, 6.22, 26.92], [-2.48, -0.48, 25.98], [-4.96, 5.73, 25.06], [-2.5, 6.25, 24.1], [-2.47, -0.42, 23.19], [-3.29, -2.83, 22.2], [-2.56, 6.28, 21.28], [-2.76, -0.2, 20.43], [-3.32, 3.82, 34.25], [-4.14, 1.43, 33.36], [-1.65, 1.91, 32.58], [-3.31, 3.82, 31.6], [-4.14, 1.43, 30.65], [-1.65, 1.91, 29.71], [-3.31, 3.83, 28.8], [-4.14, 1.43, 27.86], [-1.66, 1.91, 26.92], [-3.31, 3.83, 25.98], [-4.13, 1.44, 25.06], [-1.62, 1.91, 24.1], [-3.31, 3.82, 23.26], [-4.18, 1.43, 22.2], [-1.56, 1.95, 21.28], [-3.31, 3.82, 20.86]], "relaxed_positions_A": [[-4.97, -2.87, 6.71], [-3.31, -1.92, 6.93], [-3.31, -1.91, 8.89], [-4.97, -2.87, 9.8], [-4.97, -0.96, 11.18], [-3.31, -1.91, 12.48], [-4.97, -2.86, 13.82], [-4.96, -0.96, 15.25], [-3.27, -1.93, 16.47], [-5.06, -2.95, 18.25], [-4.96, -0.95, 18.84], [-6.63, -0.0, 6.71], [-4.97, 0.95, 6.93], [-4.97, 0.96, 8.89], [-6.62, 0.0, 9.8], [-6.63, 1.91, 11.18], [-4.97, 0.96, 12.48], [-6.62, 0.0, 13.82], [-6.6, 1.91, 15.18], [-4.97, 1.0, 16.47], [-6.64, 0.14, 18.25], [-6.62, 2.31, 18.7], [-3.32, -0.0, 6.71], [-1.66, 0.95, 6.93], [-1.65, 0.96, 8.89], [-3.31, 0.0, 9.8], [-3.31, 1.91, 11.18], [-1.66, 0.96, 12.48], [-3.32, -0.0, 13.82], [-3.34, 1.89, 15.17], [-1.65, 0.96, 16.39], [-3.18, -0.03, 18.25], [-3.29, 2.04, 18.78], [-4.97, 2.87, 6.71], [-3.31, 3.82, 6.93], [-3.31, 3.83, 8.89], [-4.97, 2.87, 9.8], [-4.97, 4.78, 11.18], [-3.31, 3.82, 12.48], [-4.97, 2.87, 13.8], [-4.97, 4.82, 15.17], [-3.31, 3.83, 16.4], [-4.93, 2.9, 17.76], [-4.86, 4.71, 18.79], [-1.66, 8.6, 6.71], [-6.63, 3.82, 6.93], [-6.62, 3.83, 8.89], [-6.62, -5.74, 9.8], [-6.63, -3.83, 11.18], [-6.62, 3.82, 12.48], [-8.28, 2.87, 13.8], [-6.63, -3.81, 15.18], [-6.62, 3.83, 16.39], [0.0, 0.0, 17.72], [-0.35, 1.72, 18.7], [-1.66, 2.87, 6.71], [-6.63, -1.92, 6.93], [-6.62, -1.91, 8.89], [-1.66, 2.87, 9.8], [-1.66, 4.78, 11.18], [-6.62, -1.91, 12.48], [-1.65, 2.87, 13.8], [-1.62, 4.77, 15.17], [-6.65, -1.94, 16.46], [-1.69, 2.89, 17.76], [-1.76, 4.74, 18.79], [-3.32, 5.73, 6.71], [-1.66, 6.69, 6.93], [-1.65, 6.69, 8.89], [-3.31, 5.74, 9.8], [-1.66, -0.96, 11.18], [-1.66, 6.69, 12.48], [-3.31, 5.74, 13.8], [-1.66, -0.97, 15.18], [-1.65, 6.7, 16.39], [-3.3, 5.7, 17.77], [-2.96, 7.45, 18.71], [-5.8, -3.37, 34.3], [-1.65, 8.58, 33.41], [-5.79, 3.33, 32.63], [-5.79, -3.36, 31.66], [-1.65, 8.59, 30.71], [-5.79, 3.33, 29.76], [-5.79, -3.36, 28.85], [-6.62, -5.75, 27.91], [-5.79, 3.33, 26.97], [-5.79, -3.36, 26.04], [-8.27, 2.86, 25.04], [-5.8, 3.3, 24.13], [-5.72, -3.4, 23.25], [-8.27, 2.85, 21.97], [-5.82, 3.25, 21.26], [-5.39, -3.24, 20.48], [-6.63, 0.94, 34.3], [-0.82, 4.28, 33.41], [-4.96, -0.97, 32.63], [-6.62, 0.94, 31.66], [-0.82, 4.29, 30.71], [-4.96, -0.97, 29.76], [-6.62, 0.94, 28.85], [-7.45, -1.45, 27.91], [-4.96, -0.97, 26.97], [-6.62, 0.94, 26.04], [-0.83, 4.28, 25.08], [-4.96, -0.96, 24.24], [-6.7, 0.91, 23.25], [-7.45, -1.52, 22.19], [-4.96, -0.96, 21.54], [-6.73, 0.56, 20.49], [-2.49, -0.5, 34.3], [-4.96, 5.72, 33.41], [-2.48, 6.2, 32.63], [-2.48, -0.49, 31.66], [-4.97, 5.72, 30.71], [-2.48, 6.2, 29.76], [-2.48, -0.49, 28.85], [-3.31, -2.88, 27.91], [-2.48, 6.2, 26.97], [-2.48, -0.49, 26.04], [-4.95, 5.72, 25.07], [-2.51, 6.24, 24.13], [-2.46, -0.4, 23.26], [-3.24, -2.84, 22.19], [-2.55, 6.27, 21.26], [-2.77, -0.17, 20.48], [-3.31, 3.8, 34.3], [-4.14, 1.41, 33.41], [-1.65, 1.89, 32.63], [-3.31, 3.81, 31.66], [-4.14, 1.42, 30.71], [-1.65, 1.9, 29.76], [-3.31, 3.81, 28.85], [-4.14, 1.42, 27.91], [-1.65, 1.9, 26.97], [-3.31, 3.81, 26.04], [-4.14, 1.41, 25.07], [-1.6, 1.92, 24.13], [-3.3, 3.81, 23.3], [-4.21, 1.45, 22.2], [-1.55, 1.94, 21.26], [-3.31, 3.81, 20.9]], "largest_force_eV_per_A": 0.044}, "notes_on_the_results": {"warnings": ["Hf₃Al₃C₅ has few states at its Fermi level, which its faces, strain or doping can therefore move, and it's calculated without spin–orbit coupling."]}, "run_times": ["structure search with the learned potential PET-MAD and D3 (141 atoms): 327 s on 16 vCPUs (Intel Xeon).", "r²SCAN+rVV10 relaxation of a slab in our DFT code, 7 runs (64 to 141 atoms): 76 to 632 s each on 16 vCPUs (AMD EPYC, Intel Xeon).", "r²SCAN+rVV10 single point of a slab in our DFT code, 6 runs (64 to 141 atoms): 105 to 715 s each on 60 vCPUs (AMD EPYC, Intel Xeon).", "r²SCAN+rVV10 single point of a slab in our DFT code (77 atoms): 240 s on 16 vCPUs (Intel Xeon)."]}